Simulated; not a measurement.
{"formula": "ScPdPtIn", "space_group": "F-43m", "property": "optical response and colour of a metal", "method": {"name": "r²SCAN", "program": "dft", "known_error": "In our tests on 21 metals, its reflectance near 633 nm missed the measured one by 4 percentage points in the median, but by 19 to 28 in copper, TiN and AuAl₂, and in an earlier test by 38 in VN."}, "notes": ["The spectrum is that of independent particles, without local fields or spin–orbit coupling. The free electrons' damping isn't calculated, but taken as 0.1 eV. The transitions between bands are smeared by 0.1 eV, and their lifetimes, which would smooth peaks and dips, are left out.", "A reflectance is a flat surface's at normal incidence, and the colour is that of its mirror reflection in daylight. They and ε are means over polarisations. The film is free-standing and has that mean ε, and the sunlight is AM1.5G. The sphere is far smaller than the wavelength, and a value for a range is a mean over photon energy. The dip is the lowest clear local minimum from 390 to 750 nm, and its place is only rough.", "The lowest plasmon is taken as the first energy at which ε₁ rises through zero with an ε₂ under 2, or under 5 if that zero is sharp. The strongest peak of energy loss can lie far higher. Over 8 eV ε₁ often grazes zero, so the plasmon can be many eV wide, and another zero could have counted. Its energy hasn't been tested against measurement."], "values": {"unscreened_plasma_energy_of_free_electrons_eV": 5.97, "lowest_plasmon_eV": 12.36, "interband_onset_eV": null, "reflectance_percent": {"450 nm": 35, "550 nm": 35, "633 nm": 60, "650 nm": 63}, "permittivity_at_633_nm": {"ε1": -6.1, "ε2": 7.2}, "dip_in_reflectance": {"wavelength_nm": 520, "reflectance_percent": 32}, "interband_ε2": {"0.5 eV": 62, "0.75 eV": 45, "1 eV": 17, "1.25 eV": 22, "1.5 eV": 13, "2 eV": 6.5, "3 eV": 7.9, "5 eV": 11}, "plasmonic_quality_−ε1/ε2_at_633_nm": 0.84, "colour_CIELAB": {"L*": 70, "a*": 17, "b*": 9, "C*": 19}, "sunlight_absorbed_by_an_opaque_piece_percent": 37, "daylight_through_a_10_nm_film_percent": 53, "absorption_of_a_small_sphere_in_water_um2_per_um3": {"400 to 700 nm": 25, "700 to 1350 nm": 5.1}, "mean_interband_ε2_from_800_to_2500_nm": 31}, "structure": {"cell": {"a": 6.535}, "sites": [["Sc", "4a", 0, 0, 0], ["Pd", "4c", 0.25, 0.25, 0.25], ["Pt", "4d", 0.75, 0.75, 0.75], ["In", "4b", 0.5, 0.5, 0.5]], "relaxed_in": "r²SCAN", "starting_structure": "a calculated one from the Open Quantum Materials Database"}, "ground_state": {"method": "r²SCAN", "program": "dft", "energy_above_hull_meV_per_atom": 0, "magnetic_order": "none"}, "notes_on_the_results": {"notes": ["The mean ε₁ first rises through zero at 2.28 eV, but with an ε₂ of 6.0 that is too damped to count as a plasmon. The lowest zero that is sharp, or has little loss, is the plasmon at 12.36 eV.", "Up to 8 eV, the mean ε₂ of the transitions between bands has local peaks of 72 at 0.6 eV, 13 at 3.7 eV and 12 at 5.1 eV. It is already over 1 at 0.3 eV, the lowest energy that is looked at, so no onset is given. A clear window, in which it stays under 1 just above the plasmon, is looked for only where the plasmon lies under 5 eV.", "Between 0.5 and 5 eV, a small sphere of it in water absorbs with its most prominent peak at 2.15 eV, where its cross-section for each volume is 39 μm² per μm³ and ε is −2.6 + 5.8i. The sphere's plasmon needs ε₁ near −3.5 and a small ε₂."]}, "run_times": {"this_property": ["r²SCAN single point with independent-particle optics (4 atoms, 1,024 k-points, 37 empty bands): 2.0 min on 4 vCPUs (AMD EPYC)."]}}